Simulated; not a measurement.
{"title": "Cl* + H* → HCl(g), at neighbouring atoms of two dimers in one row (Ge–Cl and Ge–H) on otherwise H-covered Ge(001)-2×1, with one C atom as the first atom's partner in its dimer", "sort": "recombinative desorption", "process": "epitaxy on Ge from the vapour, or its doping, pretreatment or contamination", "equation": "Cl* + H* → HCl(g)", "surface": "H-covered Ge(001)-2×1, with one C atom as the first atom's partner in its dimer: rows of dimers, eight to a cell. Each dangling bond bears H, except at the reacting site. The site is neighbouring atoms of two dimers in one row (Ge and Ge), of which the first bears Cl and the second H. In the equation, * marks a group on the surface.", "series": [{"series": "recombinative desorption, as the crystal changes (reaction: Cl* + H* → HCl(g); face: (001)-2×1; cover of the other sites: H; site: neighbouring atoms of two dimers in one row; a guest atom: with one C atom as the first atom's partner in its dimer)", "what_changes": "the crystal", "here": "Ge, at neighbouring atoms of two dimers in one row (Ge–Cl and Ge–H)"}, {"series": "recombinative desorption, as a guest atom changes (reaction: Cl* + H* → HCl(g); crystal: Ge; face: (001)-2×1; cover of the other sites: H; at neighbouring atoms of two dimers in one row (Ge–Cl and Ge–H))", "what_changes": "a guest atom", "here": "with one C atom as the first atom's partner in its dimer"}, {"series": "recombinative desorption, as the reaction changes (crystal: Ge; face: (001)-2×1; cover of the other sites: H; site: neighbouring atoms of two dimers in one row; a guest atom: with one C atom as the first atom's partner in its dimer)", "what_changes": "the reaction", "here": "Cl* + H* → HCl(g), at neighbouring atoms of two dimers in one row (Ge–Cl and Ge–H)"}, {"series": "recombinative desorption, as the cover of the other sites changes (reaction: Cl* + H* → HCl(g); crystal: Ge; face: (001)-2×1; a guest atom: with one C atom as the first atom's partner in its dimer; at neighbouring atoms of two dimers in one row (Ge–Cl and Ge–H))", "what_changes": "the cover of the other sites", "here": "H"}], "method": {"slab": "The slab has 7 atomic layers, and was built at the bulk's r²SCAN+rVV10 lattice constants. Its lowest two layers are held, as is the underside's ending of H. The top's reconstruction and cover were chosen, and weren't tested against others. For this record DFT relaxed all but the 64 held atoms of the slab's 160 (Ge₁₁₁CH₄₇Cl), in a periodic cell of 16.00 by 16.00 Å at 90° (2.56 nm²) that is 25 Å high.", "dft": "Plane-wave PAW DFT in our DFT code, with a cutoff of 510 eV (around which the plane waves fade out), the single k-point (0.25, 0.25), Gaussian smearing of 0.02 eV and a dipole correction. Each gas is one molecule in a box, at the same cutoff. Structures were converged on r²SCAN+rVV10's own forces, to 0.03 eV/Å unless a doubt says otherwise, by our optimiser, in which a learned potential only chooses the next point. Each energy is then a single point with a search for lower electronic states, magnetic ones included. The values in HSE06-D3(BJ), rev-vdW-DF2 and RPBE are such single points on r²SCAN+rVV10's structures, and not those methods' own minima or saddles. RPBE has no dispersion term, so can put a state that dispersion binds, as it does a large adsorbed molecule, far too high.", "search": "Paths were searched with the potential PET-MAD (PET-MAD-S 1.6, learned from r²SCAN without spin), with D3(BJ) added. From 1 choice of reacting atoms it relaxed 240 poses with the bonds half made, tried to climb from 1 of them to saddles, and drove the bonds from 30 other starts, and found 29 paths, repeats included. One of the lowest paths was then tried in DFT. A path, or another reaction altogether, may exist.", "zero_point_terms": "They are harmonic, from the vibrations of 11 atoms at and around the reacting bonds, with all the others held. Each is for r²SCAN+rVV10's own states, and needn't suit a method whose value is between others."}, "known_errors": ["This sort of step missed our check against measurements. Against 6 measured barriers to the desorption of H₂ from Si, Ge and diamond, and of HCl and HBr from Ge, with zero-point terms added and the lowest of our mechanisms for each, r²SCAN+rVV10 was off by 0.33 eV on average (15% of their mean size), and too high in 4. On the same structures the error was 0.34 eV (15%) in HSE06-D3(BJ), 0.43 eV (19%) in rev-vdW-DF2, 0.49 eV (21%) in RPBE. Of 8 differences over 0.3 eV between those cases, r²SCAN+rVV10 had the right sign in 8, and was off by 0.63 eV (39%) on average. Most of the references rest on desorption peaks with an assumed prefactor, and are uncertain by about 15%. The largest misses, on diamond, are each for one mechanism. ", "In 94 random steps of this kind, a second search with two to four times the tries found a path more than 0.1 eV lower, or one with no barrier, in 6, where barriers averaged 1.0 eV. Six slower ones hadn't ended, and neither search can find a mechanism that wasn't among its routes.", "On our structures, mostly of non-metals, VASP's single points repeated 133 of r²SCAN+rVV10's barriers to 0.008 eV on average (1% of their mean size), and 159 reaction energies to 0.012 eV (1%). A finer k-mesh moved such values by under 0.01 eV on average (under 1%), and by 0.17 eV at most.", "Energies are electronic ones, extrapolated to no smearing, with no zero-point, thermal or entropy terms and no spin–orbit coupling. They hold for this slab and coverage, and the slab's size wasn't varied for this case."], "reacting_bonds": {"where_the_product's_search_began": "the two groups join and leave", "bonds_to_form": ["Cl160–H159"], "bonds_to_break": ["Ge15–H159"], "bonds_free_to_break_or_stay": ["Ge11–Cl160"]}, "outcome": "No path for this step was found, so the barrier is unknown. One search ended thus: “The path has a hump, at which no saddle was found.” The product is the lowest that a separate search with the potential found, relaxed by DFT.", "values": [{"quantity": "barrier", "definition": "No path was found.", "eV": null}, {"quantity": "reaction energy", "definition": "The energy of the products apart less that of the surface before the step. It's negative where the step releases energy. The surface after is the lowest of 3 relaxed forms.", "eV": {"r²SCAN+rVV10": 2.41, "HSE06-D3(BJ)": 2.43, "rev-vdW-DF2": 1.95, "RPBE": 1.66}, "agreement": "The slab's 3 methods with dispersion agree on the sign, and span 0.48 eV, or 20% of r²SCAN+rVV10's value. RPBE, without dispersion, has the same sign as r²SCAN+rVV10.", "zero_point_term_to_add_eV": {"r²SCAN+rVV10": -0.07}}], "states": {"about": "All of these are r²SCAN+rVV10's, unless a key names another method. An atom's number is its place in the cell, and a bonded neighbour is any atom within about 1.3 times the sum of the covalent radii, which at a saddle can be a mere contact. Energies count from the surface before the step, with any arriving gas far away. Stiff vibrations are the harmonic ones above 1300 cm⁻¹, of the atoms around the reacting bonds alone. Bader's charges are left out where their basins were doubtful, and on a slab with covalent bonds between like atoms, where their signs can mislead. Löwdin's are on another scale, and are too positive by the electrons that their orbitals miss, as their mean shows. A slab's gap and edges are those of the whole thin slab at its k-points, surface states and underside included, so they aren't the material's own. Those points omit Γ, so they can overstate even the slab's gap, and serve only to compare states. Where a molecule has no bound empty level, its LUMO is a state of its box. The dipole is the whole cell's, and is positive where its positive end is on top.", "in_order": [{"state": "the surface before the step", "is": "a minimum", "energy_eV": 0.0, "lengths_Å": {"Cl160–H159": 4.03, "Ge15–H159": 1.54, "Ge11–Cl160": 2.2}, "stiff_vibrations_per_cm": [2046, 2066, 3050], "bonded_neighbours_Å": {"Ge11": "C12 2.06, Cl160 2.20, Ge23 2.48, Ge27 2.48", "Ge15": "H159 1.54, Ge27 2.44, Ge31 2.45, Ge16 2.49", "H159": "Ge15 1.54", "Cl160": "Ge11 2.20"}, "loewdin_charges_e": {"Ge11": 0.51, "Ge15": 0.1, "H159": -0.01, "Cl160": -0.28, "mean of all atoms": 0.03}, "gap_eV": {"r²SCAN+rVV10": 1.76, "HSE06-D3(BJ)": 2.15}, "band_edges_from_the_vacuum_eV": {"r²SCAN+rVV10": {"highest_filled": -5.25, "lowest_empty": -3.49}, "HSE06-D3(BJ)": {"highest_filled": -5.43, "lowest_empty": -3.27}}, "dipole_e_Å": -0.01}, {"state": "the surface after the step", "is": "a minimum", "stiff_vibrations_per_cm": [2014, 3027], "bonded_neighbours_Å": {"Ge11": "C12 2.05, Ge27 2.45, Ge23 2.46", "Ge15": "Ge27 2.50, Ge31 2.53, Ge16 2.57"}, "loewdin_charges_e": {"Ge11": 0.42, "Ge15": -0.1, "mean of all atoms": 0.03}, "gap_eV": {"r²SCAN+rVV10": 0.92, "HSE06-D3(BJ)": 1.26}, "band_edges_from_the_vacuum_eV": {"r²SCAN+rVV10": {"highest_filled": -5.03, "lowest_empty": -4.11}, "HSE06-D3(BJ)": {"highest_filled": -5.16, "lowest_empty": -3.89}}, "dipole_e_Å": 0.16}, {"state": "the leaving gas", "is": "a molecule of HCl", "lengths_Å": {"Cl160–H159": 1.28}, "stiff_vibrations_per_cm": [2975], "bonded_neighbours_Å": {"H159": "Cl160 1.28", "Cl160": "H159 1.28"}, "loewdin_charges_e": {"H159": 0.28, "Cl160": -0.19, "mean of all atoms": 0.05}, "homo_lumo_gap_eV": {"r²SCAN+rVV10": 7.77, "HSE06-D3(BJ)": 8.29}}]}, "structures": {"about": "Positions in Å of the reacting groups and the atoms that hold them, with the vacuum along +z. The slab is periodic in its plane, so two bonded atoms may be printed a cell apart. The minima and saddles are r²SCAN+rVV10's.", "the surface before the step": "Ge11 9.15 8.00 15.10; C12 11.20 8.00 14.91; Ge15 8.77 11.98 15.34; Ge16 11.26 11.85 15.33; Ge23 8.16 5.99 14.05; Ge27 8.16 10.01 14.05; Ge31 8.13 13.99 14.09; H159 8.22 11.95 16.77; Cl160 8.87 8.00 17.28", "the surface after the step": "Ge11 9.14 8.10 14.75; C12 11.18 8.01 14.87; Ge15 8.63 12.03 15.79; Ge16 11.17 11.87 15.38; Ge23 8.14 5.98 14.01; Ge27 8.15 10.24 14.11; Ge31 8.15 13.89 14.15"}, "run_times": ["relaxations with the learned potential PET-MAD and D3(BJ) (160 atoms): 33 s on 8 vCPUs (Intel Xeon).", "search for the step's paths with the learned potential PET-MAD and D3(BJ), 2 runs (160 atoms): 1,076 to 1,828 s each on 16 vCPUs (AMD EPYC, Intel Xeon).", "r²SCAN+rVV10 relaxation in our DFT code, with the learned potential PET-MAD choosing the steps, 6 runs (158 to 160 atoms): 139 to 1,235 s each on 16 vCPUs (AMD EPYC, Intel Xeon).", "r²SCAN+rVV10 single point in our DFT code, with a search for lower electronic states, 6 runs (158 to 160 atoms): 359 to 1,232 s each on 16 vCPUs (AMD EPYC, AMD EPYC 9755).", "r²SCAN+rVV10 search for saddles and their ends in our DFT code, with the learned potential PET-MAD choosing the steps, 2 runs (160 atoms): 8,760 to 12,551 s each on 16 vCPUs (AMD EPYC).", "search for the lowest product with the learned potential PET-MAD and D3(BJ) (160 atoms): 92 s on 16 vCPUs (AMD EPYC).", "r²SCAN+rVV10 relaxation of a molecule in our DFT code, with the learned potential PET-MAD choosing the steps (2 atoms): 14 s on 8 vCPUs (AMD EPYC).", "r²SCAN+rVV10 single point of a molecule in our DFT code, with a search for lower electronic states (2 atoms): 13 s on 8 vCPUs (AMD EPYC).", "rev-vdW-DF2 single point of a molecule in our DFT code, with a search for lower electronic states (2 atoms): 11 s on 8 vCPUs (AMD EPYC).", "RPBE single point of a molecule in our DFT code, with a search for lower electronic states (2 atoms): 16 s on 8 vCPUs (Intel Xeon).", "HSE06-D3(BJ) single point of a molecule in our DFT code, with a search for lower electronic states (2 atoms): 33 s on 8 vCPUs (Intel Xeon).", "rev-vdW-DF2 single point in our DFT code, with a search for lower electronic states, 2 runs (158 to 160 atoms): 178 to 264 s each on 16 vCPUs (AMD EPYC).", "RPBE single point in our DFT code, with a search for lower electronic states, 2 runs (158 to 160 atoms): 209 to 230 s each on 16 vCPUs (AMD EPYC, Intel Xeon).", "HSE06-D3(BJ) single point in our DFT code, with a search for lower electronic states, 2 runs (158 to 160 atoms): 36 to 37 s each on one H200.", "r²SCAN+rVV10 force constants by finite differences in our DFT code, 2 runs (158 to 160 atoms): 1,486 to 1,827 s each on 16 vCPUs (AMD EPYC).", "r²SCAN+rVV10 force constants by finite differences in our DFT code (2 atoms): 63 s on 8 vCPUs (Intel Xeon)."]}